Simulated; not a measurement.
{"formula": "TbBi2O4Br", "space_group": "P4/mmm", "property": "self-trapping of a carrier as a small polaron", "of": {"carrier": "electron"}, "method": {"name": "r²SCAN supercell at one k-point, searched from several distortions in PBEsol, with the carrier's self-interaction avoided by taking its energy from an orbital of the distorted, neutral cell and its forces from a run with a twentieth of it", "program": "VASP 6.6.1, with our DFT code for the permittivities", "known_error": "In 34 cases in oxides and halides, of which only three were free holes, it agreed with measurement on whether a carrier traps itself."}, "notes": ["A starting distortion around a single atom was calculated for Bi, and for no other element. The 4f shell of Tb is frozen, so the electron can't go into it here. If it does in the real crystal, it is trapped more deeply.", "The values leave out spin–orbit coupling.", "The remaining notes are on the crystal's structure and ground state.", "Tb is calculated as trivalent, with its 4f electrons held in the core, so their moment and levels are left out. Its PAW file is pslibrary's, regenerated with an added f projector that was set by agreement with VASP.", "Tb's filled 4f level can really lie above the anions' bands, and narrow the gap greatly.", "The gap in r²SCAN is typically 20 to 30% too narrow, by our tests.", "With spin–orbit coupling a gap in r²SCAN is usually too narrow, so it needn't be nearer the real one than the gap without.", "The ground state's values with spin–orbit coupling are our DFT code's without it, plus the changes that VASP finds in r²SCAN, since our DFT code can't add it with our PAW files that hold 4f electrons in the core."], "caution": "The crystal's structure or ground state is in some doubt; see the notes after the results.", "structure": {"cell": {"a": 3.886, "c": 9.265}, "sites": [["Tb", "1a", 0, 0, 0], ["Bi", "2h", 0.5, 0.5, 0.2683], ["O", "4i", 0, 0.5, 0.1497], ["Br", "1b", 0, 0, 0.5]], "relaxed_in": "r²SCAN", "starting_structure": "a measured one from the Crystallography Open Database"}, "values": {"trapping_energy_eV": 0.0}, "ground_state": {"method": "r²SCAN", "program": "our DFT code", "energy_above_hull_meV_per_atom": 0, "magnetic_order_without_4f_moments": "none"}, "notes_on_the_results": {"notes": ["The supercell has 64 atoms, and its images lie 11.0 Å apart. In that cell, at one mean-value k-point, away from Γ, VASP relaxed three starting distortions with PBEsol, in which none bound the electron, and then the likeliest of them with r²SCAN. In r²SCAN, at that k-point, the undistorted cell's lowest empty orbital is 74% on Bi, 15% on O and 10% on Br, counting only what lies within spheres about the atoms, which would miss much of it if it is s-like.", "No self-trapped electron was found. From the likeliest starting structure it spread too far to count as localised in both functionals, even when the forces that it exerts on the atoms were artificially increased. So the trapping energy is given as 0. A large polaron, wider than the cell, isn't ruled out.", "The remaining notes are on the crystal's structure and ground state.", "The ground state's band edges weren't searched for again with spin–orbit coupling, so its gap with that may be too wide."]}, "run_times": {"this_property": ["Our DFT code, r²SCAN single point, 2 runs (8 atoms): 11 s (72 k-points) and 13 s (256 k-points) on 4 vCPUs (Intel Xeon).", "Our DFT code, r²SCAN DFPT Γ-point phonons, permittivity and Born charges with their ground state (8 atoms, 100 k-points, 400-point k-mesh for the field's response in a reduced basis, 1,176-point k-mesh for the sum of the electric susceptibility): 80 s on 16 vCPUs (AMD EPYC)."]}}